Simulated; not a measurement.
{"formula": "RaLa2Cr2O7", "space_group": "I4/mmm", "property": "refractive index and optical absorption", "method": {"name": "r²SCAN+U by independent particles, moved to HSE06's gap, without excitons, local fields, phonons or spin–orbit coupling", "program": "dft", "known_error": "We have no test on magnets, and in our tests on 54 other crystals with direct gaps over 1.2 eV, it missed the refractive index measured below the gap by 3% on average."}, "notes": ["In a magnet one shift for all transitions is crude, and those within an ion's own shell, which colour many such crystals, are missing. r²SCAN+U misplaces the f levels of La, so the transitions from or to them are unreliable.", "The onsets share the error of HSE06's gap. In our tests on 44 magnetic insulators of 3d metals, HSE06 missed the measured gap, mostly an edge of absorption, by 0.7 eV on average, and was usually too wide.", "The remaining notes are on the crystal's structure and ground state.", "Nearly all the compounds of Ra from which the hull is built are copies of like elements' compounds, so a missing competing phase is likelier than usual.", "In our tests on oxides, the gap in r²SCAN with a U missed measured ones by 0.5 eV on average, and was about as often too wide as too narrow.", "r²SCAN+U can choose the wrong magnetic order, or give one to a crystal that really has none."], "caution": "Some of these results are doubtful; see the notes after them.", "structure": {"cell": {"a": 3.967, "c": 20.389}, "sites": [["Ra", "2a", 0, 0, 0], ["La", "4e", 0, 0, 0.1815], ["Cr", "4e", 0, 0, 0.4004], ["O", "2b", 0, 0, 0.5], ["O", "4e", 0, 0, 0.2977], ["O", "8g", 0, 0.5, 0.1073]], "relaxed_in": "r²SCAN+U (U = 1 eV on Cr)", "starting_structure": "a guess, made by putting other elements into a known structure and scaling its cell"}, "values": {"refractive_index_at_long_wavelengths": 2.14, "electronic_permittivity": 4.59, "refractive_index_at_589_nm": 2.19, "refractive_index_at_589_nm_by_polarisation": {"across c": 2.17, "along c": 2.23}, "birefringence_at_long_wavelengths": 0.053, "birefringence_at_589_nm": 0.059, "abbe_number": 32, "onset_of_direct_absorption_at_1_per_μm_eV": 4.16, "onset_above_band_gap_eV": 0.28, "onset_of_direct_absorption_at_10_per_μm_eV": 4.83, "direct_absorption_at_589_nm_per_μm": 0, "efficiency_of_an_ideal_solar_cell_0.5_μm_thick_by_direct_absorption_percent": 0.0}, "ground_state": {"method": "r²SCAN+U", "program": "dft", "energy_above_hull_meV_per_atom": 0, "magnetic_order": "antiferromagnetic"}, "notes_on_the_results": {"notes": ["Every transition is moved up by 1.30 eV, which makes the least direct gap 3.91 eV, as in HSE06. The band gap in HSE06 is 3.89 eV, and without phonons nothing is absorbed between the two.", "The transition across r²SCAN+U's least direct gap is forbidden or nearly so: its Kane energy 2|p|²/m is under 0.01 eV. The first transition at that point whose mean Kane energy is 1 eV or more lies 1.78 eV higher.", "Some polarisation reaches 1 per μm at 4.14 eV, and at 4.44 eV all of them do, a spread of 0.30 eV. By axis, it is first reached at 4.14 eV across c and 4.44 eV along c.", "Up to 11 eV, the mean ε₂, smoothed by 0.1 eV, has peaks of 0.99 at 4.9 eV, 3.8 at 5.8 eV, 6.2 at 7.1 eV and 6.0 at 8.7 eV.", "The order of its spins splits polarisations that the given structure makes alike, so the spread of the onsets is unsure, and the birefringence may owe something to that order."]}, "run_times": {"this_property": ["HSE06 single point with band energies (24 atoms, 15 k-points, bands at 6 k-points, spin-polarised): 37 s on 32 vCPUs (Intel Xeon).", "r²SCAN+U single point with independent-particle optics, 2 runs (24 atoms, 189 k-points, spin-polarised): 61 s (1 k-point for the optics, 116 empty bands) and 26 min (148 empty bands, k·p interpolation between the k-points) on 16 vCPUs (Intel Xeon).", "Together these used 7.6 vCPU-hours."]}}